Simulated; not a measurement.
{"formula": "Cu2Au4Al", "space_group": "I4/mmm", "property": "optical response and colour of a metal", "method": {"name": "r²SCAN", "program": "dft", "known_error": "In our tests on 21 metals, its reflectance near 633 nm missed the measured one by 4 percentage points in the median, but by 19 to 28 in copper, TiN and AuAl₂, and in an earlier test by 38 in VN."}, "notes": ["The spectrum is that of independent particles, without local fields or spin–orbit coupling. The free electrons' damping isn't calculated, but taken as 0.1 eV. The transitions between bands are smeared by 0.1 eV, and their lifetimes, which would smooth peaks and dips, are left out.", "A reflectance is a flat surface's at normal incidence, and the colour is that of its mirror reflection in daylight. They and ε are means over polarisations. The film is free-standing and has that mean ε, and the sunlight is AM1.5G. The sphere is far smaller than the wavelength, and a value for a range is a mean over photon energy.", "r²SCAN puts the filled d bands of Cu and Au too high, so any transitions from them begin too low, in a true metal by some tenths of an eV.", "The lowest plasmon is taken as the first energy at which ε₁ rises through zero with an ε₂ under 2, or under 5 if that zero is sharp."], "values": {"unscreened_plasma_energy_of_free_electrons_eV": 6.4, "least_unscreened_plasma_energy_over_polarisations_eV": 6.11, "polarisation_of_plasmon_and_onset": "none, as they are those of the mean ε", "lowest_plasmon_eV": null, "interband_onset_eV": null, "reflectance_percent": {"450 nm": 54, "550 nm": 62, "633 nm": 71, "650 nm": 73}, "permittivity_at_633_nm": {"ε1": -11, "ε2": 9.8}, "interband_ε2": {"0.5 eV": 60, "0.75 eV": 64, "1 eV": 49, "1.25 eV": 26, "1.5 eV": 14, "2 eV": 9.4, "3 eV": 8.1, "5 eV": 5.1}, "plasmonic_quality_−ε1/ε2_at_633_nm": 1.1, "colour_CIELAB": {"L*": 83, "a*": 3, "b*": 9, "C*": 9}, "sunlight_absorbed_by_an_opaque_piece_percent": 27, "daylight_through_a_10_nm_film_percent": 37, "width_of_hyperbolic_range_eV": 0.0, "absorption_of_a_small_sphere_in_water_um2_per_um3": {"400 to 700 nm": 25, "700 to 1350 nm": 2.7}, "mean_interband_ε2_from_800_to_2500_nm": 42}, "structure": {"cell": {"a": 5.76, "c": 6.907}, "sites": [["Cu", "4c", 0, 0.5, 0], ["Au", "8f", 0.25, 0.25, 0.25], ["Al", "2a", 0, 0, 0]], "relaxed_in": "r²SCAN", "starting_structure": "a calculated one from the Alexandria database"}, "ground_state": {"method": "r²SCAN", "program": "dft", "energy_above_hull_meV_per_atom": 22, "magnetic_order": "none"}, "notes_on_the_results": {"notes": ["The free electrons' plasma energy is 6.40 eV (6.5 across c and 6.1 along c). The mean ε₁ first rises through zero at 8.08 eV, but with an ε₂ of 2.9 that is too damped to count as a plasmon. With such a loss a zero counts only if its width is under a fifth of its energy, and this one's width is more than that energy. The mean ε has no plasmon up to 22 eV.", "The mean ε₂ of the transitions between bands is already over 1 at 0.3 eV, the lowest energy that is looked at, so no onset is given.", "At 633 nm, by axis, ε is −13 + 8.9i across c and −8.0 + 12i along c. Depending on the polarisation, it reflects 75% across c and 62% along c, a contrast of 13 points.", "The absorption of a small sphere of it in water has no strong, clear peak between 0.5 and 5 eV, but rises to 87 μm² per μm³ by 5 eV. The sphere's plasmon needs ε₁ near −3.5 and a small ε₂."]}, "run_times": {"this_property": ["r²SCAN single point with independent-particle optics (7 atoms, 8×8×8 k-mesh, 95 bands, k·p interpolation between the k-points): 75 s on 4 vCPUs (AMD EPYC)."]}}